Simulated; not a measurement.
{"formula": "Zr3Pd7", "space_group": "C2/m", "property": "Bader charges", "method": {"name": "r²SCAN, with Bader's analysis of the density", "program": "our DFT code", "known_error": "In our tests on over 100 crystals, our DFT code's and VASP's mean charges of an element differed by 0.01 e in the median, and by about 0.3 e at most, in perchlorates, where our DFT code's match a calculation with all the electrons."}, "notes": ["Sites are numbered by element in the order of the structure's list, and are given only where an element's atoms differ by 0.05 e or more.", "A Bader charge is not an oxidation state: in a salt it's usually smaller, and in an alloy it also counts how the atoms share the space.", "Our own script averages the atoms' charges, and gives any maximum of the density on a bond between two like atoms of a non-metal or metalloid to those atoms.", "Electrons between the atoms, as in an electride, count as an atom's unless the density has a maximum there."], "values": {"mean_charges_e": {"Zr": 1.72, "Pd": -0.74}, "charges_of_unlike_sites_e": {"Zr1": 1.79, "Zr2": 1.68, "Pd1": -0.62, "Pd2": -0.89, "Pd3": -0.74, "Pd4": -0.63}, "mean_basin_volumes_Å3": {"Zr": 13.0, "Pd": 18.1}}, "structure": {"cell": {"a": 14.777, "b": 4.031, "c": 5.7, "beta": 102.89}, "sites": [["Zr", "2a", 0, 0, 0], ["Zr", "4i", 0.1915, 0, 0.6285], ["Pd", "2c", 0, 0, 0.5], ["Pd", "4i", 0.1993, 0, 0.1216], ["Pd", "4i", 0.3998, 0, 0.6907], ["Pd", "4i", 0.4039, 0, 0.1953]], "relaxed_in": "r²SCAN", "starting_structure": "a calculated one from the Alexandria database"}, "ground_state": {"method": "r²SCAN", "program": "our DFT code", "energy_above_hull_meV_per_atom": 60, "magnetic_order": "none"}, "run_times": {"this_property": ["Our DFT code, r²SCAN single point with Bader charges (10 atoms, 576 k-points): 26 s on 16 vCPUs (Intel Xeon)."]}}